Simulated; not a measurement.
{"formula": "Ti2V2Mo5", "space_group": "P1", "property": "Bader charges", "method": {"name": "r²SCAN, with Bader's analysis of the density", "program": "our DFT code", "known_error": "In our tests on over 100 crystals, our DFT code's and VASP's mean charges of an element differed by 0.01 e in the median, and by about 0.3 e at most, in perchlorates, where our DFT code's match a calculation with all the electrons."}, "notes": ["Sites are numbered by element in the order of the structure's list, and are given only where an element's atoms differ by 0.05 e or more.", "A Bader charge is not an oxidation state: in a salt it's usually smaller, and in an alloy it also counts how the atoms share the space.", "Our own script averages the atoms' charges, and gives any maximum of the density on a bond between two like atoms of a non-metal or metalloid to those atoms.", "Electrons between the atoms, as in an electride, count as an atom's unless the density has a maximum there."], "caution": "The crystal's structure or ground state is in some doubt; see the notes after the results.", "structure": {"cell": {"a": 5.167, "b": 6.822, "c": 8.709, "alpha": 107.88, "beta": 90.82, "gamma": 109.57}, "sites": [["Ti", "1a", 0, 0, 0], ["Ti", "1a", 0.114, 0.4547, 0.117], ["Ti", "1a", 0.5565, 0.2273, 0.5607], ["Ti", "1a", 0.6814, 0.681, 0.6749], ["V", "1a", 0.1191, 0.4529, 0.6107], ["V", "1a", 0.2498, 0.8993, 0.7192], ["V", "1a", 0.6896, 0.6795, 0.1691], ["V", "1a", 0.7918, 0.1239, 0.2825], ["Mo", "1a", 0.2359, 0.9011, 0.2314], ["Mo", "1a", 0.3409, 0.3422, 0.8378], ["Mo", "1a", 0.3437, 0.3418, 0.3364], ["Mo", "1a", 0.4429, 0.7845, 0.9508], ["Mo", "1a", 0.4497, 0.7831, 0.4427], ["Mo", "1a", 0.5595, 0.2286, 0.0575], ["Mo", "1a", 0.7921, 0.1241, 0.7819], ["Mo", "1a", 0.8951, 0.5605, 0.395], ["Mo", "1a", 0.8972, 0.5617, 0.8891], ["Mo", "1a", 0.9975, 0.006, 0.5033]], "relaxed_in": "r²SCAN", "starting_structure": "a calculated one from the Alexandria database"}, "values": {"mean_charges_e": {"Ti": 1.1, "V": 0.48, "Mo": -0.63}, "charges_of_unlike_sites_e": {"Ti1": 1.08, "Ti2": 1.13, "Ti3": 1.11, "Ti4": 1.07, "V1": 0.41, "V2": 0.47, "V3": 0.56, "V4": 0.47, "Mo1": -0.55, "Mo2": -0.6, "Mo3": -0.69, "Mo4": -0.68, "Mo5": -0.54, "Mo6": -0.6, "Mo7": -0.65, "Mo8": -0.67, "Mo9": -0.74, "Mo10": -0.56}, "mean_basin_volumes_Å3": {"Ti": 10.4, "V": 12.2, "Mo": 18.3}}, "ground_state": {"method": "r²SCAN", "program": "our DFT code", "energy_above_hull_meV_per_atom": 35, "magnetic_order": "antiferromagnetic", "kind_of_order_is_decided_in_this_method": false}, "notes_on_the_results": {"notes": ["The remaining notes are on the crystal's structure and ground state.", "The magnetic order is undecided, since the lowest states are too close to rank with confidence. DFT often gives a metal weak moments that the real one lacks, so this one's may not be real."]}, "run_times": {"this_property": ["Our DFT code, r²SCAN single point with Bader charges (36 atoms, 192 k-points, spin-polarised): 79 min on 16 vCPUs (Intel Xeon)."]}}